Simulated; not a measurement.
{"formula": "Rb5AgO2S", "space_group": "P4/mmm", "property": "effective masses", "method": {"name": "r²SCAN+rVV10 without spin–orbit coupling or phonons, as the bare bands' conductivity masses, averaged over each edge's carriers at 300 K", "program": "The DFT code and BoltzTraP2 26.3.1", "known_error": "In our tests against HSE06 with spin–orbit coupling, r²SCAN's mean masses were 8% off for the electrons of 12 semiconductors and 13% off for the holes of nine, which were mostly too light."}, "notes": ["A carrier's mass is the harmonic mean over directions.", "The distance to the next band is the least at one k-point, among the states within 0.1 eV of the edge.", "The remaining notes are on the crystal's structure and ground state.", "r²SCAN+rVV10 puts Cu's and Ag's filled d levels too high, so such a compound's gap is typically 0.6 to 1.1 eV too narrow, and can close."], "caution": "Some of these results are doubtful; see the notes after them.", "structure": {"cell": {"a": 5.45, "c": 9.394}, "sites": [["Rb", "1a", 0, 0, 0], ["Rb", "4i", 0, 0.5, 0.2435], ["Ag", "1b", 0, 0, 0.5], ["O", "2g", 0, 0, 0.2869], ["S", "1c", 0.5, 0.5, 0]], "relaxed_in": "r²SCAN+rVV10", "starting_structure": "a calculated one, made by putting other elements into a structure from the Materials Project or the Crystallography Open Database and relaxing it with the learned potential PET-OMat"}, "values": {"electron_mass_mₑ": 1.2, "electron_masses_by_direction_mₑ": {"in the ab plane": 1.1, "along c": 1.6}, "electron_density_of_states_mass_mₑ": 2.0, "effective_density_of_conduction_states_at_300_K_per_cm3": 7.2e+19, "conduction_bottom_at": "X", "distance_to_the_next_conduction_band_eV": 1.62, "hole_mass_mₑ": 2.5, "hole_masses_by_direction_mₑ": {"in the ab plane": 1.8, "along c": 24}, "hole_density_of_states_mass_mₑ": 7.4, "effective_density_of_valence_states_at_300_K_per_cm3": 5e+20, "valence_top_at": "Z", "distance_to_the_next_valence_band_eV": 0.0}, "ground_state": {"method": "r²SCAN+rVV10", "program": "dft", "energy_above_hull_meV_per_atom": 25, "magnetic_order": "none"}, "notes_on_the_results": {"notes": ["Two bands meet at the valence top, to within 5 meV.", "HSE06 puts the conduction bottom at Γ, so the electrons' masses may differ from these.", "With spin–orbit coupling the conduction bottom is at Γ, so the electrons' masses may differ from these."]}, "run_times": {"this_property": ["r²SCAN+rVV10 single point with band energies, 2 runs (9 atoms, 36 k-points): 5 s (bands at 1 k-point) and 12 s (bands at 30 k-points) on 4 vCPUs.", "r²SCAN+rVV10 single point with band energies, 5 runs (9 atoms, 36 k-points): from 6 s (bands at 143 k-points) to 12 s (bands at 320 k-points) on 16 vCPUs, summing to 44 s.", "BoltzTraP2, band interpolation and Boltzmann transport (9 atoms, 3 bands, 520 irreducible k-points): 13 s on 4 vCPUs (Intel Xeon).", "Together these used 14 vCPU-minutes."]}}